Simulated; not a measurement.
{"formula": "BaCu2Sb2", "space_group": "I4/mmm", "property": "vacancy", "of": {"defect": "Cu vacancy", "site": ["Cu", "8g", 0, 0.5, 0.0843], "charge": 0}, "method": {"name": "r²SCAN supercell, relaxed in a fixed cell", "program": "dft", "known_error": "In 25 pure metals the vacancy's energy was 0.3 eV from the measured one on average and up to 1.1 eV off; no alloy or metallic compound was checked, and of magnetic compounds only two oxides, whose O vacancies were 0.3 and 0.9 eV too high."}, "notes": ["It is in a supercell of 60 atoms that repeats every 9.3 Å.", "In the compound the chemical potential of Cu is at most its element's, and wherever it is lower, the vacancy costs less by as much.", "An element's sites are numbered in the order in which the structure lists them.", "The values leave out spin–orbit coupling."], "caution": "The crystal's structure or ground state is in some doubt; see the notes after the results.", "values": {"formation_energy_with_its_atom_put_in_its_element_eV": 0.1, "element_as": "fcc Cu (space group Fm-3m)", "change_of_net_moment_muB": 0.0}, "structure": {"cell": {"a": 4.67, "c": 32.666}, "sites": [["Ba", "2a", 0, 0, 0], ["Ba", "4e", 0, 0, 0.3349], ["Cu", "4e", 0, 0, 0.2074], ["Cu", "8g", 0, 0.5, 0.0843], ["Sb", "4d", 0, 0.5, 0.25], ["Sb", "4e", 0, 0, 0.1259], ["Sb", "4e", 0, 0, 0.4549]], "relaxed_in": "r²SCAN", "starting_structure": "a calculated one from the Materials Cloud three-dimensional crystals database, as copied in the data set Massive Atomic Diversity"}, "ground_state": {"method": "r²SCAN", "program": "dft", "energy_above_hull_meV_per_atom": 9, "magnetic_order": "none"}, "notes_on_the_results": {"notes": ["Of the sites that DFT relaxed, the cheapest is Cu2.", "Relaxing moves the nearest atoms: 4 Sb by 0.03 Å outwards on average. The distances that shorten by 0.4 Å or more, to under 3.6 Å, are 3 Cu–Cu from 3.30 to 2.89 Å.", "The vacancy is set against the supercell relaxed without it, which lies 0.16 eV under the undistorted crystal. A learned potential (PET-OMat) finds the crystal itself ready to distort, as DFT does, so DFT started from the undistorted crystal. Other minima weren't looked for, and one may be lower. Also relaxed: Cu1, 0.28 eV higher (its largest move is Sb's 0.13 Å). That comparison is only on the relaxation's coarser k-points.", "The remaining notes are on the crystal's structure and ground state.", "The crystal lies 9 meV per atom above another structure of this formula, one built by analogy with a form of BaNi₂As₂, in space group C2/m.", "Another structure of this formula, one from the Materials Project in space group P4/nmm, lies 6 meV per atom below the crystal."]}, "run_times": {"this_property": ["The learned potential PET-OMat, relaxations of a supercell with a vacancy (59 atoms, 2 defect positions): 56 s on 16 vCPUs (AMD EPYC).", "r²SCAN relaxation in a fixed cell, 3 runs (12 k-points): from 90 s (59 atoms, 4 steps) to 2.8 min (59 atoms, 11 steps) on 16 vCPUs (AMD EPYC), summing to 6.0 min.", "r²SCAN single point, 8 runs: from 42 s (59 atoms, 12 k-points) to 5.9 min (60 atoms, 108 k-points) on 16 vCPUs (AMD EPYC), summing to 20 min.", "r²SCAN single point (15 atoms, 48 k-points): 18 s on 4 vCPUs (AMD EPYC).", "Together these used 7.2 vCPU-hours.", "Its runs, timed or not, include those on the perfect crystal, but not any shared ones behind its element's energy."]}}